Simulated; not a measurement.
{"formula": "Rb4PaNp3S8", "space_group": "R-3m", "property": "magnetic ground state among collinear orders", "method": {"name": "r²SCAN+rVV10", "program": "dft", "known_error": "On compounds of Ce, Yb and the actinides in our tests, it told rightly whether a magnet has a net moment or is an antiferromagnet in 29 of 41, and gave moments to 30 of 43 that have no magnetic order."}, "notes": ["The moments are spins alone, and a site's is that within a sphere whose radius is about 0.4 of its atom's shortest bond.", "A label such as S1 counts that element's sites, in the structure's order.", "The values with spin–orbit coupling rest on a further run, with no atom moved and the spins started along c. All the others leave it out. A small change in an actinide's spin doesn't show that the coupling matters little.", "The polarisation is averaged over about 0.1 eV.", "Few compounds of Pa have been made, so a missing competing phase is likelier than usual.", "A partly filled 5f shell has several states in r²SCAN, and a calculation can end in one that is up to 0.1 eV per atom above the lowest, with another gap and another ranking of the magnetic orders.", "The moments on protactinium and neptunium are the spins alone, without the orbital moment, which opposes the spin and is usually as large or larger. The real moments on protactinium and neptunium, and their order, may be quite different, or they may vanish.", "r²SCAN+rVV10 can give a metal moments that are too large, or that the real one lacks, and can choose the wrong order."], "caution": "Some of these results are doubtful; see the notes after them.", "structure": {"cell": {"a": 8.234, "c": 22.964}, "sites": [["Rb", "3a", 0, 0, 0], ["Rb", "9e", 0.5, 0, 0], ["Pa", "3b", 0, 0, 0.5], ["Np", "9d", 0.5, 0, 0.5], ["S", "6c", 0, 0, 0.2331], ["S", "18h", 0.1634, 0.8366, 0.5661]], "relaxed_in": "r²SCAN+rVV10", "starting_structure": "a calculated one from the Alexandria database"}, "values": {"magnetic_order": "ferromagnetic", "kind_of_order_is_decided_in_this_method": false, "net_moment_μB_per_formula_unit": 14.0, "magnetisation_T": 0.36, "site_moments_μB": {"Pa": 1.09, "Np": 3.7, "S1": -0.04}, "spin_polarisation_at_fermi_level_percent": 100, "whole_band_gap_of_the_insulating_spin_eV": 3.24, "with_spin_orbit": {"sizes_of_spin_moments_μB": {"Pa": 1.04, "Np": 3.54}, "net_spin_moment_μB_per_formula_unit": 13.53}, "without_it_on_the_same_k_points": {"sizes_of_spin_moments_μB": {"Pa": 1.09, "Np": 3.7}, "net_spin_moment_μB_per_formula_unit": 14.0}, "list_of_orders": [{"order": "parallel spins", "energy_meV_per_magnetic_atom": 0}, {"order": "spins opposed in none of the Np–Pa pairs at 4.12 Å and all at 8.02 Å", "energy_meV_per_magnetic_atom": 3.2}, {"order": "spins opposed in 1/3 of the Np–Pa pairs at 4.12 Å and 1/6 at 8.02 Å", "energy_meV_per_magnetic_atom": 14.2}, {"order": "spins opposed in 1/3 of the Np–Pa pairs at 4.12 Å and 1/3 at 8.02 Å", "energy_meV_per_magnetic_atom": 15.4}]}, "ground_state": {"method": "r²SCAN+rVV10", "program": "dft", "energy_above_hull_meV_per_atom": 13}, "notes_on_the_results": {"notes": ["By their coarse meshes of k-points, the list's energies can be several meV off.", "The magnetic order is undecided, since the lowest states are too close to rank with confidence. One of them has opposed spins and no net moment, and the values are for another.", "This is the lowest state found from 12 collinear starts. The list's distances and energies, per Pa or Np atom, are from rougher runs with fewer k-points, on the structure relaxed from parallel spins. With the full k-points, and relaxed only where that promised a gain, the best other state lies 3.3 meV per Pa or Np atom higher. The list leaves out further states, from +24 up.", "The ground state's Fermi level lies about 0.3 eV above a gap of about 0.5 eV, with 2 electrons between them for every 16 atoms. It is a half-metal, with its gap in the minority spin. r²SCAN puts the filled 5f levels of protactinium and neptunium too high and the empty ones too low, which can close a gap, and then makes its magnetic order and spin polarisation unreliable.", "Spin–orbit coupling takes the ground state's density of states at the Fermi level from 0.29 to 0.46 per eV per atom."]}}